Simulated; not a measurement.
{"formula": "Tl2TeBr6", "space_group": "P4/mnc", "property": "relaxed structure and ground state", "method": {"name": "r²SCAN+rVV10", "program": "dft", "spin_orbit_shift_from": {"band gap": "r²SCAN+rVV10+SOC", "formation energy": "r²SCAN+rVV10+SOC"}, "in_general": "The crystal is relaxed with density functional theory in a plane-wave PAW code, using r²SCAN+rVV10, with spin. That is r²SCAN, a meta-GGA functional, with the nonlocal rVV10 term for dispersion forces. DFT starts from a learned potential's guess (PET-MAD or PET-OMat) where that lies near the starting structure, and from the starting structure too where the guess goes far. A few collinear magnetic orders are tried wherever a moment survives, and the relaxation keeps the starting symmetry unless such an order lowers it. All this is at 0 K, for perfectly ordered crystals, without zero-point energy, spin–orbit coupling or a Hubbard U."}, "values": {"volume_Å3_per_atom": 32.35, "density_g_per_cm3": 5.79, "formation_energy_eV_per_atom": -0.683, "cohesive_energy_eV_per_atom": 2.47, "band_gap_eV": 2.21, "least_direct_gap_eV": 2.41, "formation_energy_with_spin_orbit_eV_per_atom": -0.635, "band_gap_with_spin_orbit_eV": 2.04, "magnetic_order": "none"}, "structure": {"cell": {"a": 7.28, "c": 10.987}, "sites": [["Tl", "4d", 0, 0.5, 0.25], ["Te", "2a", 0, 0, 0], ["Br", "4e", 0, 0, 0.2476], ["Br", "8h", 0.2052, 0.3097, 0]], "relaxed_in": "r²SCAN+rVV10", "starting_structure": "a measured one from the Crystallography Open Database", "before_relaxation": {"space_group": "P4/mnc", "cell": {"a": 7.468, "c": 10.682}, "sites": [["Tl", "4d", 0, 0.5, 0.25], ["Te", "2a", 0, 0, 0], ["Br", "4e", 0, 0, 0.255], ["Br", "8h", 0.2292, 0.2883, 0]]}}, "measured": ["Measured at an unlisted temperature: a = 7.468 Å and c = 10.682 Å (Journal of Alloys and Compounds 367, 115, 2004; COD 1533512). The relaxed volume is 2.3% smaller. In the measured cell, the relaxed fractional coordinates put every atom within 0.24 Å of its measured place."], "notes_on_the_results": {"notes": ["Relaxed Tl₂TeBr₆: space group P4/mnc, 18 atoms in the primitive cell, 32.35 Å³ per atom, 5.79 g/cm³", "Neighbours: Tl has 8 Br (4 at 3.42 and 4 at 3.64 Å) [distorted TlBr₈ cube; 4 more Br at 4.15 Å]. Te has 6 Br (4 at 2.70 and 2 at 2.72 Å) [TeBr₆ octahedron]. Br1 has 1 Te at 2.72 Å and 4 Tl at 3.64 Å. Br2 has 1 Te at 2.70 Å and 2 Tl at 3.42 Å.", "DFT ends in this structure both from the starting structure and from a learned potential's guess.", "Formation energy: −0.683 eV per atom, from hcp Tl (space group P6_3/mmc), trigonal Te (space group P3_121) and solid Br₂ (space group Cmce).", "Magnetism: no moments survive from a start with parallel spins.", "Band gap (r²SCAN+rVV10): 2.21 eV, indirect, from M to R. The least direct gap is 2.41 eV, at R.", "Band gap in r²SCAN+rVV10, with spin–orbit coupling: 2.04 eV, against 2.21 eV without it. With it the least direct gap is 2.19 eV.", "In r²SCAN+rVV10 the coupling raises the formation energy by 0.048 eV per atom, to −0.635."]}, "run_times": {"this_calculation": ["r²SCAN+rVV10 single point, 3 runs (18 atoms): from 25 s (3×3×3 k-mesh, spin-polarised) to 29 s (18 k-points, spin-polarised) on 4 vCPUs (Intel Xeon), summing to 81 s.", "r²SCAN+rVV10 relaxation, 4 runs (18 atoms): from 6 s (18 k-points, 3 steps) to 14 s (18 k-points, 6 steps) on 16 vCPUs (Intel Xeon), summing to 40 s.", "r²SCAN+rVV10 single point with band energies, 5 runs (18 atoms, 36 k-points): from 6 s (bands at 10 k-points) to 11 s (bands at 20 k-points) on 16 vCPUs (Intel Xeon), summing to 38 s.", "r²SCAN+rVV10+SOC single point with band energies, 2 runs (18 atoms, 18 k-points): 25 s (with a search for the band edges over many further k-points) and 29 s (bands at 10 k-points) on 16 vCPUs (Intel Xeon).", "Together these used 41 vCPU-minutes."]}}